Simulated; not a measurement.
{"formula": "Na2B2O4(OH)4·6H2O", "space_group": "P-1", "property": "band gap under pressure", "method": {"name": "r²SCAN+rVV10, from cells of slightly less and more volume with the shape and atoms relaxed, at 0 K", "program": "dft", "known_error": "In our tests of r²SCAN on nine mostly stiff crystals without moments, the gap's dE/d ln V was on average 1.0 eV from the measured one and its dE/dP 7 meV per GPa, though a soft crystal's error per GPa can be many times that."}, "notes": ["Its molecules, chains or layers are only weakly bound to one another, so the modulus, and any slope per GPa, is rough.", "The remaining notes are on the crystal's structure and ground state.", "The gap in r²SCAN+rVV10 is typically 20 to 30% too narrow, by our tests."], "structure": {"cell": {"a": 6.579, "b": 6.925, "c": 7.149, "alpha": 70.27, "beta": 79.7, "gamma": 65.02}, "sites": [["Na", "1a", 0, 0, 0], ["Na", "1d", 0.5, 0, 0], ["H", "2i", 0.009, 0.6703, 0.499], ["H", "2i", 0.0945, 0.1797, 0.2587], ["H", "2i", 0.1215, 0.5332, 0.2], ["H", "2i", 0.2453, 0.9262, 0.3313], ["H", "2i", 0.3337, 0.5916, 0.1596], ["H", "2i", 0.3342, 0.1288, 0.6463], ["H", "2i", 0.3187, 0.9005, 0.6795], ["H", "2i", 0.3178, 0.4698, 0.9212], ["B", "2i", 0.3087, 0.5089, 0.6305], ["O", "2i", 0.0642, 0.5975, 0.6321], ["O", "2i", 0.1877, 0.0509, 0.2115], ["O", "2i", 0.2017, 0.6126, 0.0975], ["O", "2i", 0.2844, 0.0163, 0.7429], ["O", "2i", 0.3672, 0.7094, 0.5354], ["O", "2i", 0.3884, 0.3647, 0.4969], ["O", "2i", 0.3962, 0.3866, 0.8241]], "relaxed_in": "r²SCAN+rVV10", "starting_structure": "a measured one from the Crystallography Open Database"}, "values": {"gap_slope_with_pressure_meV_per_GPa": 61.1, "gap_slope_with_log_volume_eV": -1.94, "least_direct_gap_slope_with_log_volume_eV": -1.99, "hydrostatic_bulk_modulus_GPa": 31.7}, "ground_state": {"method": "r²SCAN+rVV10", "program": "dft", "energy_above_hull_meV_per_atom": 40, "band_gap_eV": 4.82, "magnetic_order": "none"}, "notes_on_the_results": {"notes": ["With 2% less and more volume (steps of 0.02 in ln V), and the shape and atoms relaxed, the pressure changes by +0.67 and −0.60 GPa, which is a bulk modulus of 31.7 GPa. Each 1% of volume changes a by 0.40%, b by 0.25% and c by 0.41%, and the angles too.", "The r²SCAN+rVV10 gap changes by +38 meV when squeezed and by −39 meV when stretched, so dE/d ln V is −1.94 eV and dE/dP is 61.1 meV per GPa.", "The least direct gap changes by +39 meV when squeezed and by −40 meV when stretched, so its dE/d ln V is −1.99 eV and its dE/dP is 62.8 meV per GPa.", "The remaining notes are on the crystal's structure and ground state.", "Its volume ends 6% smaller than in the measured structure from which it began. The calculation leaves out thermal and zero-point expansion."]}, "run_times": {"this_property": ["r²SCAN+rVV10 relaxation in a fixed cell, 11 runs (34 atoms, 150 k-points): from 15 s (1 step) to 48 s (7 steps) on 16 vCPUs, summing to 6.3 min.", "r²SCAN+rVV10 single point with band energies, 3 runs (34 atoms, bands at 69 k-points): from 10 s (36 k-points) to 14 s (48 k-points) on 16 vCPUs (AMD EPYC), summing to 36 s.", "Together these used 1.8 vCPU-hours."]}}